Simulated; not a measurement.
{"formula": "Pb2NbO2(SeO3)2Cl", "space_group": "P2_1", "property": "an insulator's gap by GW with its levels iterated, and r²SCAN's screening held", "method": {"name": "evGW₀, starting from the crystal as relaxed in r²SCAN", "program": "VASP 6.6.1; our DFT code", "as_run": ["evGW₀, by VASP on top of our DFT code's G₀W₀, on the structure that r²SCAN relaxed in our DFT code, without spin–orbit coupling or phonons. The levels in G are iterated, while the orbitals and the screening stay r²SCAN's."], "by_quantity": ["band gap, least direct gap: evGW₀"], "in_general": "The quasiparticle levels are put back into the Green's function until they reproduce themselves, while the orbitals and the screening stay r²SCAN's. That suits s and p semiconductors, and fails where r²SCAN's bands are poor. Spin–orbit coupling and phonons are left out. On nine simple solids it missed measured gaps, with phonons' effect removed, by 0.1 eV on average and 0.4 at worst. Our DFT code calculates the first step and VASP the further cycles. Our own scripts extrapolate the first step in plane waves and k-points, add the cycles' change, and interpolate onto denser bands."}, "notes": ["evGW₀, by VASP on top of our DFT code's G₀W₀, on the structure that r²SCAN relaxed in our DFT code, without spin–orbit coupling or phonons. The levels in G are iterated, while the orbitals and the screening stay r²SCAN's."], "values": {"band_gap_by_evGW₀_in_eV": 4.72, "least_direct_gap_by_evGW₀_in_eV": 4.78}, "structure": {"cell": {"a": 8.656, "b": 5.429, "c": 10.803, "beta": 112.31}, "sites": [["Pb", "2a", 0.1837, 0, 0.202], ["Pb", "2a", 0.3122, 0.4523, 0.5213], ["Nb", "2a", 0.342, 0.4465, 0.9302], ["Se", "2a", 0.1142, 0.9479, 0.7932], ["Se", "2a", 0.483, 0.4443, 0.2715], ["Cl", "2a", 0.1421, 0.9306, 0.4523], ["O", "2a", 0.0918, 0.3998, 0.2654], ["O", "2a", 0.1262, 0.2184, 0.8807], ["O", "2a", 0.1759, 0.7344, 0.923], ["O", "2a", 0.3185, 0.3815, 0.1267], ["O", "2a", 0.3289, 0.505, 0.7648], ["O", "2a", 0.421, 0.6967, 0.3339], ["O", "2a", 0.4383, 0.2198, 0.3672], ["O", "2a", 0.4695, 0.1415, 0.9637]], "relaxed_in": "r²SCAN", "starting_structure": "a measured one from the Crystallography Open Database"}, "notes_on_the_results": {"notes": ["Band gap by evGW₀: 4.72 eV, indirect, from a point near k = (0, 0.33, 0.5) to Γ. The least direct gap is 4.78 eV, at the zone-boundary point k = (0, 0, 0.5). Here k is in the reciprocal axes of the conventional cell.", "Between the two edge states r²SCAN gives a gap of 2.77 eV, one step of GW from it gives 4.40 and evGW₀ gives 4.72.", "One step keeps only the share Z of the correction, 0.78 at the top and 0.78 at the bottom, and iterating the levels restores part of the rest.", "Convergence: the first step is our DFT code's, extrapolated in its k-mesh and basis, with a remainder that is fitted to higher cutoffs in small cells. What the cycles add to it is VASP's, on 4 k-points with the screening cut off at 100 eV. The numerical error is about ±0.10 eV, its largest part from the first step's extrapolations.", "Spin–orbit coupling changes r²SCAN's gap by under 0.02 eV, which isn't included."], "on_the_method": {"caveats": ["The numerical error is about ±0.10 eV, its largest part from the first step's extrapolations."], "uncertainty_of_the_calculation": {"band gap": "0.1 eV"}}}, "run_times": {"this_calculation": ["Our DFT code, G₀W₀@r²SCAN quasiparticle energies with their ground state, 3 runs (28 atoms): from 22 s (2 k-points, 1,194 bands, 100 eV screening cutoff) to 67 s (4 k-points, 1,194 bands, 100 eV screening cutoff) on 4 vCPUs (AMD EPYC), summing to 2.2 min.", "Our DFT code, G₀W₀@r²SCAN quasiparticle energies with their ground state, 2 runs (28 atoms): 79 s (16 k-points, 1,194 bands, 100 eV screening cutoff) and 90 s (2 k-points, 4,615 bands, 260 eV screening cutoff) on 60 vCPUs (AMD EPYC).", "Our DFT code, G₀W₀@r²SCAN quasiparticle energies with their ground state (28 atoms, 2 k-points, 2,404 bands, 165 eV screening cutoff): 66 s on 16 vCPUs (Intel Xeon).", "Our DFT code, r²SCAN single point with band energies, 2 runs (28 atoms, 24 k-points): 16 s (bands at 3 k-points) and 17 s (bands at 2 k-points) on 4 vCPUs (AMD EPYC).", "Our DFT code, r²SCAN+SOC single point with band energies (28 atoms, 24 k-points, with a search for the band edges over many further k-points): 89 s on 16 vCPUs (Intel Xeon)."]}}